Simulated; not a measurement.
{"formula": "Bi12GeO20", "space_group": "I23", "property": "point defect", "of": {"defect": "Al on Ge's site"}, "method": {"name": "HSE06 supercell at one k-point, with the atoms held where r²SCAN left them after a search in PBEsol, and corrected for its size", "program": "VASP 6.6.1, with our DFT code for the band gap and the permittivities, and pydefect 0.10.1 for the correction", "known_error": "Only two deep acceptors' levels were checked, which were 0.06 and 0.13 eV deeper than measured; it binds localised holes less deeply than our study in r²SCAN, by up to 2 eV in the widest gaps."}, "notes": ["Charges from +1 to −1 were calculated, in a supercell of 66 atoms whose images lie 10.2 Å apart. There, at one mean-value k-point, away from Γ, VASP relaxed eight defect structures with PBEsol, and then, with r²SCAN, the best at each charge that the defect held. A relaxation stops, often at its first step in the second functional, once it is predicted to gain under 4 meV more in the first or 8 meV in the second, and that gain is counted. One that runs out of steps may have up to 50 meV left. The size correction (after Kumagai and Oba) uses a static permittivity of 37.", "This Al has no valence electron left to give once the defect's charge is −1, so at +1 the further holes are on the host's atoms, some of which may have formed a new bond. Only the nearest neighbours are listed, so longer bonds may be left out.", "In such a compound of Bi, HSE06's gap may be too wide as well as too narrow, and the levels' depths err with it.", "The remaining notes are on the crystal's structure and ground state.", "With spin–orbit coupling a gap in r²SCAN is usually too narrow, so it needn't be nearer the real one than the gap without."], "caution": "Some of these results are doubtful; see the notes after them.", "structure": {"cell": {"a": 10.191}, "sites": [["Bi", "24f", 0.0165, 0.1762, 0.6813], ["Ge", "2a", 0, 0, 0], ["O", "8c", 0.1004, 0.1004, 0.1004], ["O", "8c", 0.3049, 0.3049, 0.3049], ["O", "24f", 0.0127, 0.3663, 0.2514]], "relaxed_in": "r²SCAN", "starting_structure": "a measured one from the Crystallography Open Database"}, "values": {"host_band_gap_eV": 3.62, "stable_charges": [1, -1], "further_charges_may_be_stable": true, "transition_levels": [{"charges": "+1/-1", "above_valence_band_eV": 0.55, "below_conduction_band_eV": 3.07}]}, "ground_state": {"method": "r²SCAN", "program": "our DFT code", "energy_above_hull_meV_per_atom": 0, "magnetic_order": "none"}, "notes_on_the_results": {"notes": ["VASP then ran HSE06 on four of the defect's structures and on the perfect cell, with the atoms held. Those are the states that were stable in r²SCAN or might become so, and the hybrid hasn't tested any other charge. The valence-band top is the perfect cell's highest level, moved by r²SCAN's step from its k-point to the true top, and the gap of 3.6 eV is HSE06's by our DFT code. These values leave out spin–orbit coupling, which narrows the ground state's gap by 0.32 eV.", "As the Fermi level rises through the gap, the defect's charge goes from +1 to −1. (+1/−1) lies 0.55 eV above the valence-band top and 3.07 eV below the conduction-band bottom. It takes more than one electron at once, but there the charge 0 lies 0.04 eV higher, so near that a negative U isn't shown.", "Counting from the valence-band top, the study from r²SCAN's energies, in the same gap, has (+1/0) unsettled at 0.14 eV; (0/−1) at 0.57 eV. That study's energy at a charge of 0 isn't plain r²SCAN's, whose self-interaction tends to spread a carrier. The trapped hole's energy is taken from its orbital, as calculated in the same structure without that carrier.", "At a charge of −1, it has 4 O at 1.79 Å, where Ge had 4 O at 1.77 Å. At a charge of +1, it has 4 O at 1.72 to 1.81 Å, where Ge had 4 O at 1.77 Å, and lies 0.4 Å off the site, and 2 O atoms have moved 0.7 Å off their sites.", "With self-interaction taken out, the study in r²SCAN traps a hole 0.57 eV from the valence-band top, at a charge of 0. Methods can differ by half an eV or more on such a carrier, even on one structure.", "The remaining notes are on the crystal's structure and ground state.", "The ground state's band edges weren't searched for again with spin–orbit coupling, so its gap with that may be too wide.", "Without spin–orbit coupling, a wide gap in r²SCAN of an oxide of Bi is typically within about 10% of the measured edge of absorption."]}, "run_times": {"this_property": ["Our DFT code, r²SCAN single point (33 atoms, 5×5×5 k-mesh): 55 s on 4 vCPUs (Intel Xeon 6975P-C).", "Our DFT code, HSE06 single point with band energies (33 atoms, 3×3×3 k-mesh, bands at 2 k-points): 2.7 min on 16 vCPUs (Intel Xeon).", "Our DFT code, r²SCAN single point with band energies (33 atoms, 32 k-points, bands at 4 k-points): 27 s on 4 vCPUs (AMD EPYC).", "Our DFT code, r²SCAN DFPT Γ-point phonons, permittivity and Born charges with their ground state (33 atoms, 3×3×3 k-mesh, further k-points of its own for the field's response): 2.0 min on 16 vCPUs (AMD EPYC).", "pydefect, finite-size charge corrections, 15 runs: 2 to 5 s each on 4 vCPUs (AMD EPYC), summing to 46 s.", "Its runs, timed or not, include those on the perfect crystal, and the semilocal search for the defect's structures."]}}